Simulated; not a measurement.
{"formula": "BPO4", "space_group": "I-4", "property": "relaxed structure and ground state", "method": {"name": "LAK", "program": "VASP 6.6.1", "in_general": "The crystal is relaxed with density functional theory in VASP, a plane-wave PAW code, using LAK, a meta-GGA functional, with spin. DFT starts from a learned potential's guess (PET-MAD or PET-OMat) where that lies near the starting structure, and from the starting structure too where the guess goes far. A few collinear magnetic orders are tried wherever a moment survives, and the relaxation keeps the starting symmetry unless such an order lowers it. All this is at 0 K, for perfectly ordered crystals, without zero-point energy, spin–orbit coupling, a Hubbard U or long-range dispersion forces. VASP gives the energies, forces and stresses, and our own optimiser moves the atoms and the cell, with the stress corrected for the finite cutoff."}, "structure": {"cell": {"a": 4.338, "c": 6.658}, "sites": [["B", "2a", 0, 0, 0], ["P", "2c", 0, 0.5, 0.25], ["O", "8g", 0.1411, 0.2418, 0.1233]], "relaxed_in": "LAK", "starting_structure": "a measured one from the Crystallography Open Database", "before_relaxation": {"space_group": "I-4", "cell": {"a": 4.332, "c": 6.64}, "sites": [["B", "2a", 0, 0, 0], ["P", "2c", 0, 0.5, 0.25], ["O", "8g", 0.138, 0.24, 0.119]]}}, "values": {"volume_Å3_per_atom": 10.44, "density_g_per_cm3": 2.8, "formation_energy_eV_per_atom": -2.458, "band_gap_eV": 8.22, "least_direct_gap_eV": 8.48, "magnetic_order": "none"}, "measured": ["Measured at an unlisted temperature: a = 4.332 Å and c = 6.640 Å (Zeitschrift für Physikalische Chemie, Abteilung B: Chemie der Elementarprozesse, Aufbau der Materie 24, 215, 1934; COD 1010299). Cells that old were often given in kX units, and so may be 0.2% too short. The relaxed volume is 0.6% larger. In the measured cell, the relaxed fractional coordinates put every atom within 0.04 Å of its measured place."], "notes_on_the_results": {"notes": ["Relaxed BPO₄: space group I-4, 6 atoms in the primitive cell, 10.44 Å³ per atom, 2.80 g/cm³", "Neighbours: B has 4 O at 1.47 Å. P has 4 O at 1.53 Å. O has 1 B at 1.47 Å and 1 P at 1.53 Å (B–O–P 132°).", "Formation energy: −2.458 eV per atom, from α-rhombohedral B (space group R-3m), black P (space group Cmce; measured enthalpies start from red P or else from white P, which lies higher) and O₂ molecules.", "Magnetism: no moments survive from a start with parallel spins.", "Band gap (LAK): 8.22 eV, indirect, from the zone-boundary point k = (0, 0, 1) to Γ. The least direct gap is 8.48 eV, at Γ. Here k is in the reciprocal axes of the conventional cell."]}, "run_times": {"this_calculation": ["VASP, LAK single point, 2 runs (6 atoms): 29 s (300 k-points) and 34 s (75 k-points, spin-polarised, light settings) on 4 vCPUs (Intel Xeon).", "The learned potential PET-OMat, finite-difference Hessian to precondition DFT's relaxation (6 atoms): 9 s on 4 vCPUs (AMD EPYC).", "VASP, LAK relaxation (6 atoms, 75 k-points, 3 steps): 76 s on 4 vCPUs (AMD EPYC).", "VASP, LAK single point with band energies (6 atoms, 144 k-points, bands at 132 k-points): 82 s on 4 vCPUs (Intel Xeon).", "Together these used 15 vCPU-minutes."]}}